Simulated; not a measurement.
{"formula": "Y4C2P", "space_group": "Cmcm", "property": "electric field gradients and quadrupole couplings", "method": {"name": "r²SCAN", "program": "dft", "known_error": "In our tests on 74 crystals, none a known magnet or with a U, 83 quadrupole couplings lay typically 10% from the measured ones, but small ones can be far off, and in four salts with nearly degenerate d orbitals Fe's Mössbauer splittings were mostly 1.6 to 3 times too large."}, "notes": ["The gradients are for atoms at rest. Vzz is the tensor's principal value of largest size. A site's number counts its element's sites in the structure's order.", "The gradients are those of the magnetic state, whose order, uneven filling of the orbitals or slight distortion can give a site a gradient or an asymmetry that the structure's symmetry forbids. Where it makes a site's atoms differ, the largest is given."], "caution": "Some of these results are doubtful; see the notes after them.", "structure": {"cell": {"a": 3.741, "b": 12.077, "c": 12.362}, "sites": [["Y", "4a", 0, 0, 0], ["Y", "4c", 0, 0.4395, 0.25], ["Y", "8f", 0, 0.2657, 0.6097], ["C", "8f", 0, 0.3648, 0.0601], ["P", "4c", 0, 0.1109, 0.25]], "relaxed_in": "r²SCAN", "starting_structure": "a calculated one from the Alexandria database"}, "values": {"sites": {"Y1": {"Vzz_1e21_V_per_m2": 20.7, "asymmetry": 0.0}, "Y2": {"Vzz_1e21_V_per_m2": -10.5, "asymmetry": 0.31}, "Y3": {"Vzz_1e21_V_per_m2": -1.91, "asymmetry": 0.97}, "C": {"Vzz_1e21_V_per_m2": 0.36, "asymmetry": 0.55, "Vzz_axis": "at 79° to its shortest bond (to Y)"}, "P": {"Vzz_1e21_V_per_m2": -3.35, "asymmetry": 0.54}}}, "ground_state": {"method": "r²SCAN", "program": "dft", "energy_above_hull_meV_per_atom": 0, "magnetic_order": "antiferromagnetic"}, "notes_on_the_results": {"notes": ["By Löwdin's projections, C's p orbital along the axis of Vzz holds 1.16 electrons, and the two across it 1.18 each on average. These counts move charge from anions to cations, so they compare only between sites with like neighbours, and to about 0.03 electron. In our tests an imbalance of under 0.2 electron followed the gradient poorly.", "At Y1, Y2, Y3 and P, a coarser mesh of k-points may change the gradient by up to a quarter, or by 0.04 × 10²¹ V/m² where it is small.", "Where the asymmetry is near 1, Vzz's sign and axis say little.", "The remaining notes are on the crystal's structure and ground state.", "Each spin is spread over several atoms or lies between them. The spin density's absolute value adds up to 0.86 μB per formula unit, and the moments within atomic spheres, without their signs, to 0.17. The state that counts as parallel spins has a net moment of 0.97 μB per formula unit. DFT often gives a metal weak moments that the real one lacks, so this one's may not be real."]}, "run_times": {"this_property": ["r²SCAN single point with electric field gradients, 2 runs (14 atoms, spin-polarised): 3.1 min (324 k-points) and 7.5 min (768 k-points) on 4 vCPUs (Intel Xeon).", "r²SCAN single point (14 atoms, 324 k-points, spin-polarised): 4.5 min on 4 vCPUs (Intel Xeon).", "Together these used 60 vCPU-minutes."]}}